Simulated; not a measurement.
{"property": "XPS core-level shifts at a defect", "host": "monoclinic HfO₂", "formula": "HfO2", "space_group": "P2_1/c", "defect": "Rh on a site of Hf", "symbol": "Rh_Hf(-1)", "charge": -1, "series": ["Core-level shifts of the host's atoms around a guest on a site of Hf in monoclinic HfO₂"], "method": "Every value is calculated by DFT, and not measured, in the plane-wave PAW program VASP 6.6.1. The cell has 144 sites, on a lattice from r²SCAN in our DFT code, with one mean-value k-point, a cutoff of 410 eV and the PAW files Hf_sv_GW, O and Rh_pv. The start is the lowest state of this charge in an earlier search of many sites, shapes and spins, in r²SCAN and HSE06. Its relaxation is in the meta-GGA r²SCAN, as a closed shell. That state's bonds, charges and core levels are used to choose at most three atoms, within 5.5 Å of the defect. On that structure, r²SCAN, the screened hybrid HSE06 and the GGA PBEsol give each one's binding energy as the difference of two total energies (ΔSCF), without and with a whole core hole. Its electron leaves the cell, the valence electrons relax, and the atoms and the other core electrons are held. The hole has no spin, and there is no spin–orbit coupling. Such an energy holds a constant of the PAW file, so only its shift is given, from a reference in the same supercell. Our own code aligns each cell with the perfect one by its far atoms' core levels, and takes out the potential of a charged defect's images, as Kumagai and Oba's point charges (Phys. Rev. B 89, 195205) in the crystal's calculated static permittivity. Bader charges are from critic2, with the smooth valence density summed in the whole density's basins, so they can differ from all-electron ones. The warm-ups start from neutral atoms' density, which in a charged cell draws a harmless warning from VASP's mixer (BRMIX).", "definitions": "A positive shift is to a higher binding energy. It's that between two peaks of one sample, with one Fermi level, in the limit of few defects. A defect that moves the Fermi level also moves all the peaks together, which isn't counted. A charged defect's own potential is counted, with no screening by free carriers or by a nearby defect of the other sign. The initial-state part is from the Kohn–Sham core level in the ground state, and the screening part is the rest, which is negative where the electrons screen the hole better than at the reference. The final state is the one that an SCF with a closed shell reached, and there are no satellites, widths or intensities. Few atoms lie beside a dilute defect, so a shift doesn't show that its peak could be seen. A small v is a vacancy.", "lab_check": "This method missed its lab check, whose mark was a mean miss of 25%. On 36 shifts of a host's atom with one or two known bonds changed, r²SCAN's mean miss was 0.63 eV, or 56% of the measured shifts' mean size (59% in HSE06 and 52% in PBEsol). Of the 34 that were measured at 0.3 eV or more, it gave 33 the right sign and 1 almost no shift, but it gave the smaller shift of Si–H in silicon the wrong sign. All are lines of O, C, Si, Ge or As, so no metal's line was checked, and none was measured at a lone defect in a bulk crystal. They are of the same bond at a surface, at an interface or in a film, where its strain, screening and charge differ. Our shift was too large in 13 of the 14 where our defect was charged (mostly O–H), and too small in 15 of the 22 where it was neutral. On 6 shifts between two forms of a guest, mostly in heavily doped or implanted samples, r²SCAN's mean miss was 2.55 eV (89%), with every sign right. Most of that miss is from two shifts in SiO₂ between forms of opposite charge, which it made about 2.5 times too large.", "known_error": "In our tests in r²SCAN, a cell about twice as large moved 35 shifts at 16 charged defects by a mean 0.02 eV (1.5% of their mean size) and at most 0.08, and 12 shifts at 6 neutral ones by a mean 0.04 eV (6%) and at most 0.15, at a deep defect in silicon. A cutoff of 600 eV with harder PAW files for the light elements moved 20 shifts by a mean 0.01 eV (0.7%). Like atoms' core levels in the perfect cells differ by up to 0.04 eV, and mostly by under 0.01, so a shift of under 0.1 eV means little. Searching 47 defects again, with three times the random moves, found a state that was over 0.1 eV lower at 5 of their 154 stable charges (3%), all in oxides.", "notes": ["Rh's own line isn't given, as this defect is the reference for Rh's other forms in this crystal.", "In our tests on a few gas molecules, this PAW file for Hf, with its frozen core, made Hf 4f shifts from the HfO₂ molecule's line about 0.3 eV (19%) larger than all-electron ΔSCF's in PySCF."], "lines": [{"line": "O 1s", "atom": "O7", "which": "the O whose bonds the defect changes most, or one of several such, which is on or near a site of its own, 2.2 Å from the nearest part of the defect", "neighbours_in_r²SCAN": "3 Hf at 2.14 to 2.26 Å and 1 Rh at 2.23 Å", "Bader_charge_in_r²SCAN_e": -1.28, "against": "the line of O on the same kind of site in the perfect crystal", "shift_eV": {"r²SCAN": -0.64, "HSE06": -0.64, "PBEsol": -0.58}, "shift_from_the_mean_line_of_all_its_sites_eV": {"r²SCAN": -0.4, "HSE06": -0.38, "PBEsol": -0.34}, "agreement_between_methods": "The three methods agree on the sign. They span 0.06 eV, or 10% of their mean size.", "parts_in_r²SCAN_eV": {"initial_state": -0.35, "screening": -0.29}, "alignment_and_images_included_in_r²SCAN_eV": -0.22, "reference_sites_in_r²SCAN": [{"is_this_atom's": true, "share": 0.5, "neighbours": "4 Hf at 2.14 to 2.25 Å", "Bader_charge_e": -1.35, "shift_from_the_mean_eV": 0.24}, {"share": 0.5, "neighbours": "3 Hf at 2.04 to 2.14 Å", "Bader_charge_e": -1.29, "shift_from_the_mean_eV": -0.24}]}, {"line": "O 1s", "atom": "O8", "which": "of the O at and around the defect, the one with the largest initial-state shift, which is on or near a site of its own, 2.8 Å from the nearest part of the defect", "neighbours_in_r²SCAN": "3 Hf at 2.06 to 2.11 Å", "Bader_charge_in_r²SCAN_e": -1.3, "against": "the line of O on the same kind of site in the perfect crystal", "shift_eV": {"r²SCAN": -0.93, "HSE06": -0.95, "PBEsol": -0.9}, "shift_from_the_mean_line_of_all_its_sites_eV": {"r²SCAN": -0.68, "HSE06": -0.69, "PBEsol": -0.66}, "agreement_between_methods": "The three methods agree on the sign. They span 0.05 eV, or 5% of their mean size.", "parts_in_r²SCAN_eV": {"initial_state": -0.92, "screening": -0.01}, "alignment_and_images_included_in_r²SCAN_eV": -0.21, "reference_sites_in_r²SCAN": [{"is_this_atom's": true, "share": 0.5, "neighbours": "4 Hf at 2.14 to 2.25 Å", "Bader_charge_e": -1.35, "shift_from_the_mean_eV": 0.24}, {"share": 0.5, "neighbours": "3 Hf at 2.04 to 2.14 Å", "Bader_charge_e": -1.29, "shift_from_the_mean_eV": -0.24}]}, {"line": "Hf 4f", "atom": "Hf17", "which": "of the Hf at and around the defect, the one with the largest initial-state shift, which is on or near a site of its own, 3.8 Å from the nearest part of the defect", "neighbours_in_r²SCAN": "7 O at 2.06 to 2.24 Å", "Bader_charge_in_r²SCAN_e": 2.64, "against": "the line of Hf in the perfect crystal", "shift_eV": {"r²SCAN": -0.42, "HSE06": -0.42, "PBEsol": -0.4}, "agreement_between_methods": "The three methods agree on the sign. They span 0.02 eV, or 5% of their mean size.", "parts_in_r²SCAN_eV": {"initial_state": -0.39, "screening": -0.03}, "alignment_and_images_included_in_r²SCAN_eV": -0.21, "reference_sites_in_r²SCAN": [{"neighbours": "7 O at 2.04 to 2.25 Å", "Bader_charge_e": 2.65}]}], "structure_in_r²SCAN": {"shape": "One Rh lies on a 7-fold site of Hf, with 6 O at 1.98 to 2.23 Å.", "largest_force_eV_per_Å": 0.03, "triplet_above_the_closed_shell_at_this_structure_and_k_point_eV": 1.61, "nearest_and_most_shifted_atoms": {"columns": "atom, x, y and z (Å from the defect's middle), Bader charge (e), and initial-state shift (eV; Hf 4f and O 1s) from its own site in the perfect crystal, or for one of the defect's own atoms from its reference", "rows": ["Rh1 0.000 0.000 0.000 +1.38 –", "O2 1.712 -0.993 0.038 -1.16 +0.11", "O3 0.698 0.797 1.680 -1.15 +0.34", "O4 -1.129 -1.460 0.966 -1.25 +0.09", "O5 1.023 1.550 -0.947 -1.19 -0.16", "O6 -1.667 1.207 0.707 -1.28 -0.21", "O7 -0.748 -1.276 -1.672 -1.28 -0.35", "O8 -1.397 1.325 -2.082 -1.30 -0.92", "Hf9 2.406 -0.339 1.924 +2.64 -0.18", "Hf10 -0.532 2.281 2.334 +2.64 -0.16", "Hf11 -2.715 -0.305 1.907 +2.65 -0.16", "Hf12 -2.265 -2.422 -0.701 +2.65 -0.22", "O13 1.198 -1.814 2.652 -1.29 -0.16", "Hf14 -2.272 2.661 -0.708 +2.66 -0.31", "Hf15 0.308 2.211 -2.839 +2.64 -0.39", "O16 -3.488 -0.980 0.046 -1.29 -0.17", "Hf17 -1.865 -0.278 -3.285 +2.64 -0.39", "O18 -3.113 3.424 -2.564 -1.29 -0.29", "O19 -3.485 4.193 0.043 -1.30 -0.28"]}, "primitive_cell_Å": ["5.1136 0.0000 -0.0068", "0.0000 5.1816 0.0000", "-0.8647 0.0000 5.2237"], "supercell_matrix": [[-1, 2, -1], [1, 2, 1], [2, -1, -1]], "nearest_image_Å": 12.4}, "run_times": ["r²SCAN relaxation in VASP, with core levels and a triplet's single point (144 atoms): 1,392 s on 16 vCPUs (AMD EPYC).", "r²SCAN relaxation of the perfect cell in VASP, with core levels and Bader charges (144 atoms): 341 s on 16 vCPUs (AMD EPYC).", "r²SCAN single point in VASP, and its Bader charges in critic2, 2 runs (144 atoms): 274 to 1,590 s each on 16 vCPUs (AMD EPYC).", "r²SCAN single points without a core hole and with each, in VASP, from a semilocal warm-up, 3 runs (144 atoms): 580 to 2,337 s each on 16 vCPUs (AMD EPYC).", "HSE06 single point without a core hole, in VASP, from a semilocal warm-up, 2 runs (144 atoms): 1,096 to 10,280 s each on 16 vCPUs (AMD EPYC, Intel Xeon).", "HSE06 single point with a core hole, in VASP, from a semilocal warm-up, 6 runs (144 atoms): 1,254 to 3,898 s each on 16 vCPUs (AMD EPYC, Intel Xeon).", "PBEsol single points without a core hole and with each, in VASP, from a semilocal warm-up, 3 runs (144 atoms): 370 to 1,044 s each on 16 vCPUs (AMD EPYC).", "PBEsol single point without a core hole, in VASP, from a semilocal warm-up (144 atoms): 222 s on 16 vCPUs (AMD EPYC)."]}